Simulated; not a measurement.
{"formula": "Ba3GaSe4Cl", "space_group": "Pnma", "property": "refractive index and optical absorption", "method": {"name": "r²SCAN+rVV10 by independent particles, moved to HSE06's gap, without excitons, local fields, phonons or spin–orbit coupling", "program": "dft", "known_error": "In our tests on 54 crystals with direct gaps over 1.2 eV, it missed the refractive index measured below the gap by 3% on average, while Abbe numbers were about a quarter too high, and absorption near the edge was often only half the measured."}, "notes": ["The onsets share the error of HSE06's gap. In our tests on 150 semiconductors to which it gave 1 to 4 eV, HSE06 missed the measured gap by 0.3 eV on average, and was up to about 1 eV too narrow in ionic ones.", "The remaining notes are on the crystal's structure and ground state.", "The gap in r²SCAN+rVV10 is typically 20 to 30% too narrow, by our tests."], "caution": "Some of these results are doubtful; see the notes after them.", "structure": {"cell": {"a": 12.721, "b": 9.872, "c": 8.709}, "sites": [["Ba", "4c", 0.0081, 0.25, 0.0824], ["Ba", "8d", 0.1699, 0.0191, 0.5771], ["Ga", "4c", 0.3902, 0.25, 0.8126], ["Se", "4c", 0.2055, 0.25, 0.8622], ["Se", "4c", 0.4935, 0.25, 0.0409], ["Se", "8d", 0.0763, 0.5428, 0.1876], ["Cl", "4c", 0.2697, 0.25, 0.3387]], "relaxed_in": "r²SCAN+rVV10", "starting_structure": "a measured one from the Crystallography Open Database"}, "values": {"refractive_index_at_long_wavelengths": 2.24, "electronic_permittivity": 5.03, "refractive_index_at_589_nm": 2.35, "refractive_index_at_589_nm_by_polarisation": {"along a": 2.34, "along b": 2.38, "along c": 2.32}, "birefringence_at_long_wavelengths": 0.055, "birefringence_at_589_nm": 0.061, "abbe_number": 16, "onset_of_direct_absorption_at_1_per_μm_eV": 3.82, "onset_above_band_gap_eV": 0.12, "onset_of_direct_absorption_at_10_per_μm_eV": 4.18, "direct_absorption_at_589_nm_per_μm": 0, "efficiency_of_an_ideal_solar_cell_0.5_μm_thick_by_direct_absorption_percent": 0.3}, "ground_state": {"method": "r²SCAN+rVV10", "program": "dft", "energy_above_hull_meV_per_atom": 0, "magnetic_order": "none"}, "notes_on_the_results": {"notes": ["Every transition is moved up by 0.51 eV, which makes the least direct gap 3.70 eV, as in HSE06. That is also its band gap.", "The transition across r²SCAN+rVV10's least direct gap, at Γ, is allowed: its Kane energy 2|p|²/m is 1.34 eV, as a mean over polarisations (0.00 along a, 0.00 along b and 4.0 along c).", "Some polarisation reaches 1 per μm at 3.73 eV, and at 3.87 eV all of them do, a spread of 0.14 eV. By axis, it is first reached at 3.87 eV along a, 3.85 eV along b and 3.73 eV along c.", "Up to 11 eV, the mean ε₂, smoothed by 0.1 eV, has a peak of 9.1 at 6.6 eV.", "Spin–orbit coupling, which is left out, narrows the band gap by 0.07 eV, and may move the onsets by as much."]}, "run_times": {"this_property": ["HSE06 single point with band energies (36 atoms, 4 k-points, bands at 5 k-points): 45 s on 32 vCPUs (AMD EPYC).", "r²SCAN+rVV10 single point with independent-particle optics (36 atoms, 24 k-points, 478 bands, k·p interpolation between the k-points): 1.8 min on 16 vCPUs (Intel Xeon).", "r²SCAN+rVV10 single point with independent-particle optics (36 atoms, 24 k-points, 1 k-point for the optics, 139 empty bands): 67 s on 16 vCPUs (AMD EPYC).", "Together these used 71 vCPU-minutes."]}}